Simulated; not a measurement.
{"title": "Co-reactant's ligand exchange, on hydroxylated monoclinic HfO₂(-111), with 2.3 terminal OH and 2.3 bridging OH per nm²: first ZnEt₂ binds at O–H and loses Et as C₂H₆; and in this step H₂O replaces the grafted group's Et with OH, releasing C₂H₆", "sort": "co-reactant's ligand exchange", "process": "Steps of this sort occur in a co-reactant's half-cycle of atomic layer deposition. These molecules and this surface are one of many combinations that were calculated for comparison, and need not be a working process.", "equation": "O–ZnEt* + H₂O → O–Zn(OH)* + C₂H₆", "notation": "A star marks what is bound to the surface. The atoms before a grafted atom count the surface's hydrogens that its ligands have taken, and it may be bonded to more. Et is ethyl.", "surface": "hydroxylated monoclinic HfO₂(-111), with 2.3 terminal OH and 2.3 bridging OH per nm², carrying the product of O–H* + ZnEt₂ → O–ZnEt* + C₂H₆. Its Zn atom is bonded to one O and one OH of the face's own", "molecules": ["ZnEt₂, diethylzinc (DEZ)", "H₂O, water", "C₂H₆, ethane"], "series": [{"series": "on several surfaces: first ZnEt₂ binds at X–H and loses Et as C₂H₆; and in this step H₂O replaces the grafted group's Et with OH, releasing C₂H₆", "what_changes": "the surface", "here": "hydroxylated monoclinic HfO₂(-111), with 2.3 terminal OH and 2.3 bridging OH per nm²"}], "method": {"slab": "The slab was cut from the bulk crystal, with 3 trilayers, of which the lowest is held. Water was split on it, at places that were sought with the learned potential PET-MAD and ranked in r²SCAN+rVV10. Its back has the same ending, which is held too. The cell has r²SCAN+rVV10's own lattice constants. A terminal OH can lean over to bridge two Hf at almost no change of energy, so an adsorbate can move it. On the like face of ZrO₂ every OH is bridging. For this record DFT relaxed all but the 45 held atoms of the slab's 133 (Hf₃₆ZnC₂H₁₆O₇₈), in a periodic cell of 11.87 by 12.09 Å at 114° (1.31 nm²) that is 27.5 Å high.", "dft": "Plane-wave PAW DFT in our DFT code, with a cutoff of 540 eV (around which the plane waves fade out), the Γ point alone, Gaussian smearing of 0.01 eV and a dipole correction. Each gas is one molecule in a box, at the same cutoff. Structures were converged on r²SCAN+rVV10's own forces, to 0.03 eV/Å unless a doubt says otherwise, by our optimiser, in which a learned potential only chooses the next point. Each energy is then a single point with a search for lower electronic states, magnetic ones included. The values in HSE06-D3(BJ), rev-vdW-DF2, RPBE and ωB97M-V are such single points on r²SCAN+rVV10's structures, and not those methods' own minima or saddles. RPBE has no dispersion term, so can put a state that dispersion binds, as it does a large adsorbed molecule, far too high.", "search": "Paths were searched with the potential PET-MAD (PET-MAD-S 1.6, learned from r²SCAN without spin), with D3(BJ) added. From 2 choices of reacting atoms it relaxed 224 poses with the bonds half made, tried to climb from 32 of them to saddles, and drove the bonds from 20 other starts, and found 48 paths, repeats included. The choices were of these sorts: at the grafted Zn, with the molecule's hydrogen going straight to the Et; at the grafted Zn, with the molecule's proton passed on by an OH bonded to one Hf and one Zn. A second learned potential made 172 further searches for saddles and relaxed 200 poses of the adsorbed gas. 5 of the lowest paths were then tried in DFT. The record gives one that runs downhill from the gas if there is one, and otherwise the lowest, preferring those without side reactions. Each saddle has a negative curvature in DFT, and was followed down on both sides. A lower path, or another reaction altogether, may exist. Any barrier between the gas and the path's start wasn't searched for in DFT.", "zero_point_terms": "They are harmonic, from the vibrations of 14 atoms at and around the reacting bonds, with all the others held. Each is for r²SCAN+rVV10's own states, and needn't suit a method whose value is between others.", "warnings": "The optimiser's points go through the program's interface for dynamics, which can warn of a trajectory's energy whenever the search jumps to an unrelated structure. A real change of electronic state at a given structure shows against its single point, and is then listed as a doubt."}, "known_errors": ["This sort of step missed our check against measurements. Against 4 measured apparent activation energies, of silanes with silica's OH and of water with Al–CH₃, with zero-point terms added, r²SCAN+rVV10 was off by 0.27 eV on average (31% of their mean size), and too low in 2. On the same structures the error was 0.26 eV (30%) in HSE06-D3(BJ), 0.28 eV (33%) in rev-vdW-DF2, 0.48 eV (56%) in RPBE. Of 5 differences over 0.3 eV between those cases, r²SCAN+rVV10 had the right sign in 3, and was off by 0.45 eV (55%) on average. One reference was measured in supercritical CO₂, and one is our slope through two measured rates. No barrier of a metal precursor, or on a nitride, was checked. As a rough test of energies, one molecule's ligand exchanges in r²SCAN+rVV10 released this share of a whole cycle's measured heat, which includes the film's condensation: 72% for Al₂O₃.", "In 97 random steps of this kind, searched with one potential, a second search with twice the tries found a path more than 0.1 eV lower, or one with no barrier, in 16, where barriers averaged 0.9 eV. Three slower ones hadn't ended, and neither search can find a mechanism that wasn't among its routes.", "On our structures, mostly of non-metals, VASP's single points repeated 133 of r²SCAN+rVV10's barriers to 0.008 eV on average (1% of their mean size), and 159 reaction energies to 0.012 eV (1%). A finer k-mesh moved such values by under 0.01 eV on average (under 1%), and by 0.17 eV at most.", "Energies are electronic ones, extrapolated to no smearing, with no zero-point, thermal or entropy terms and no spin–orbit coupling. They hold for this slab and coverage, and the slab's size wasn't varied for this case."], "doubts": ["Some of these results are doubtful; see the notes after them."], "reacting_bonds": {"site_and_mechanism": "at the grafted Zn, with the molecule's hydrogen going straight to the Et", "bonds_to_form": ["H135–C128", "Zn126–O134"], "bonds_to_break": ["O134–H135", "Zn126–C128"]}, "outcome": "One saddle was found on the path.", "values": [{"quantity": "barrier", "definition": "The energy of the saddle less that of the adsorbed complex. The path itself starts 0.42 eV above the latter, and no barrier between those two was calculated.", "eV": {"r²SCAN+rVV10": 1.02, "HSE06-D3(BJ)": 1.06, "rev-vdW-DF2": 1.01, "RPBE": 0.88, "ωB97M-V": 1.18}, "agreement": "The slab's 4 methods with dispersion span 0.17 eV, or 17% of r²SCAN+rVV10's value.", "zero_point_term_to_add_eV": {"r²SCAN+rVV10": -0.12}}, {"quantity": "saddle's energy from the gas", "definition": "The energy of the saddle less that of the reactants apart. It's negative where the saddle lies below the gas's level.", "eV": {"r²SCAN+rVV10": -0.36, "HSE06-D3(BJ)": -0.23, "rev-vdW-DF2": -0.18, "RPBE": 0.19, "ωB97M-V": -0.16}, "agreement": "The slab's 4 methods with dispersion agree on the sign, and span 0.20 eV, or 56% of r²SCAN+rVV10's value. RPBE, without dispersion, has the opposite sign to r²SCAN+rVV10.", "zero_point_term_to_add_eV": {"r²SCAN+rVV10": -0.01}}, {"quantity": "reverse barrier", "definition": "The energy of the saddle less that of the path's end.", "eV": {"r²SCAN+rVV10": 1.26, "HSE06-D3(BJ)": 1.28, "rev-vdW-DF2": 1.17, "RPBE": 1.12, "ωB97M-V": 1.39}, "agreement": "The slab's 4 methods with dispersion span 0.22 eV, or 17% of r²SCAN+rVV10's value.", "zero_point_term_to_add_eV": {"r²SCAN+rVV10": -0.14}}, {"quantity": "adsorption energy", "definition": "The energy of the adsorbed complex less that of the reactants apart. It's negative where the gas binds, before it reacts. Only places near the reacting sites were searched.", "eV": {"r²SCAN+rVV10": -1.39, "HSE06-D3(BJ)": -1.3, "rev-vdW-DF2": -1.2, "RPBE": -0.69, "ωB97M-V": -1.33}, "agreement": "The slab's 4 methods with dispersion agree on the sign, and span 0.19 eV, or 14% of r²SCAN+rVV10's value. RPBE, without dispersion, has the same sign as r²SCAN+rVV10.", "zero_point_term_to_add_eV": {"r²SCAN+rVV10": 0.12}}, {"quantity": "reaction energy", "definition": "The energy of the products apart less that of the reactants apart. It's negative where the step releases energy. The surface after was relaxed from this path's end, and may not be in its lowest form.", "eV": {"r²SCAN+rVV10": -1.21, "HSE06-D3(BJ)": -1.08, "rev-vdW-DF2": -1.04, "RPBE": -1.05, "ωB97M-V": -1.13}, "agreement": "The slab's 4 methods with dispersion agree on the sign, and span 0.17 eV, or 14% of r²SCAN+rVV10's value. RPBE, without dispersion, has the same sign as r²SCAN+rVV10.", "zero_point_term_to_add_eV": {"r²SCAN+rVV10": 0.1}}, {"quantity": "reaction energy before anything leaves", "definition": "The energy of the path's end less that of the reactants apart.", "eV": {"r²SCAN+rVV10": -1.62, "HSE06-D3(BJ)": -1.51, "rev-vdW-DF2": -1.35, "RPBE": -0.92, "ωB97M-V": -1.55}, "agreement": "The slab's 4 methods with dispersion agree on the sign, and span 0.27 eV, or 17% of r²SCAN+rVV10's value. RPBE, without dispersion, has the same sign as r²SCAN+rVV10.", "zero_point_term_to_add_eV": {"r²SCAN+rVV10": 0.13}}, {"quantity": "desorption energy of what leaves", "definition": "The energy of the products apart less that of the path's end. It includes the surface's relaxation afterwards, and no barrier to it was searched for.", "eV": {"r²SCAN+rVV10": 0.41, "HSE06-D3(BJ)": 0.43, "rev-vdW-DF2": 0.31, "RPBE": -0.13, "ωB97M-V": 0.42}, "agreement": "The slab's 4 methods with dispersion agree on the sign, and span 0.12 eV, or 29% of r²SCAN+rVV10's value. RPBE, without dispersion, has the opposite sign to r²SCAN+rVV10.", "zero_point_term_to_add_eV": {"r²SCAN+rVV10": -0.03}}], "rate_constants": {"about": "log₁₀ of rates in s⁻¹ over one saddle at one site, by harmonic transition-state theory. Each takes its method's energies, and r²SCAN+rVV10's quantum vibrations of the atoms that the zero-point terms cover, with those under 50 cm⁻¹ raised to that. The spread is that of the methods with dispersion. It isn't the whole error, since tunnelling, other paths, anharmonic motion and the other atoms' entropy are left out. None is given where a barrier is too low for the theory, or from a molecule that the method binds by under 3kT. They haven't been checked against measurements, and aren't rates of growth or etching.", "tables": [{"of": "From the gas over the saddle. It's for a free site and an ideal gas at 1 Torr, and holds while adsorbed molecules mostly desorb again. None is given where they would mostly fill the site.", "rates": [{"celsius": 300, "log10_per_second": {"r²SCAN+rVV10": null, "HSE06-D3(BJ)": 4.2, "rev-vdW-DF2": 3.8, "RPBE": 0.5, "ωB97M-V": 3.5}}, {"celsius": 400, "log10_per_second": {"r²SCAN+rVV10": 4.9, "HSE06-D3(BJ)": 3.9, "rev-vdW-DF2": 3.5, "RPBE": 0.7, "ωB97M-V": 3.3}, "spread_in_decades": 1.6}]}, {"of": "From the adsorbed complex over the saddle. The molecule can desorb instead, so this doesn't rank gases by how readily they react.", "rates": [{"celsius": 100, "log10_per_second": {"r²SCAN+rVV10": 0.7, "HSE06-D3(BJ)": 0.2, "rev-vdW-DF2": 0.9, "RPBE": 2.7, "ωB97M-V": -1.3}, "spread_in_decades": 2.2}, {"celsius": 200, "log10_per_second": {"r²SCAN+rVV10": 3.4, "HSE06-D3(BJ)": 3.0, "rev-vdW-DF2": 3.5, "RPBE": 4.9, "ωB97M-V": 1.8}, "spread_in_decades": 1.7}, {"celsius": 300, "log10_per_second": {"r²SCAN+rVV10": 5.1, "HSE06-D3(BJ)": 4.8, "rev-vdW-DF2": 5.2, "RPBE": 6.4, "ωB97M-V": 3.8}, "spread_in_decades": 1.4}, {"celsius": 400, "log10_per_second": {"r²SCAN+rVV10": 6.3, "HSE06-D3(BJ)": 6.0, "rev-vdW-DF2": 6.4, "RPBE": 7.4, "ωB97M-V": 5.2}, "spread_in_decades": 1.2}]}, {"of": "Backwards from the path's end over the saddle. The molecule can desorb instead, so this doesn't rank gases by how readily they react.", "rates": [{"celsius": 100, "log10_per_second": {"r²SCAN+rVV10": -2.8, "HSE06-D3(BJ)": -3.0, "rev-vdW-DF2": -1.5, "RPBE": null, "ωB97M-V": -4.6}, "spread_in_decades": 3.1}, {"celsius": 200, "log10_per_second": {"r²SCAN+rVV10": 0.5, "HSE06-D3(BJ)": 0.3, "rev-vdW-DF2": 1.4, "RPBE": null, "ωB97M-V": -1.0}, "spread_in_decades": 2.4}, {"celsius": 300, "log10_per_second": {"r²SCAN+rVV10": 2.6, "HSE06-D3(BJ)": 2.4, "rev-vdW-DF2": 3.4, "RPBE": null, "ωB97M-V": 1.4}, "spread_in_decades": 2.0}, {"celsius": 400, "log10_per_second": {"r²SCAN+rVV10": 4.1, "HSE06-D3(BJ)": 3.9, "rev-vdW-DF2": 4.7, "RPBE": null, "ωB97M-V": 3.1}, "spread_in_decades": 1.6}]}]}, "notes": ["A separate search over sites and conformers found no product of this equation alone that lies more than 0.05 eV below this path's."], "states": {"about": "All of these are r²SCAN+rVV10's, unless a key names another method. An atom's number is its place in the cell, and a bonded neighbour is any atom within about 1.3 times the sum of the covalent radii, which at a saddle can be a mere contact. Energies count from the surface before the step, with any arriving gas far away. An imaginary wavenumber is from DFT's curvature along a direction that the optimiser's model gave, so its size is a lower limit. Stiff vibrations are the harmonic ones above 1300 cm⁻¹, of the atoms around the reacting bonds alone. A slab's gap and edges are those of the whole thin slab at its k-points, surface states and underside included, so they aren't the material's own. Where a molecule has no bound empty level, its LUMO is a state of its box. The dipole is the whole cell's, and is positive where its positive end is on top.", "in_order": [{"state": "the surface before the step", "is": "a minimum", "lengths_Å": {"Zn126–C128": 1.94}, "bonded_neighbours_Å": {"Zn126": "O115 1.88, O120 2.09, C128 1.94", "C128": "H133 1.09, H132 1.09, C127 1.54, Zn126 1.94"}, "bader_charges_e": {"Zn126": 1.04, "C128": -0.28}, "gap_eV": {"r²SCAN+rVV10": 3.94, "HSE06-D3(BJ)": 4.87}, "band_edges_from_the_vacuum_eV": {"r²SCAN+rVV10": {"highest_filled": -6.0, "lowest_empty": -2.06}, "HSE06-D3(BJ)": {"highest_filled": -6.56, "lowest_empty": -1.69}}, "dipole_e_Å": 0.09}, {"state": "the arriving gas", "is": "a molecule of H₂O", "lengths_Å": {"O134–H135": 0.96}, "stiff_vibrations_per_cm": [1642, 3811, 3913], "bonded_neighbours_Å": {"O134": "H135 0.96, H136 0.96", "H135": "O134 0.96"}, "bader_charges_e": {"O134": -1.13, "H135": 0.57}, "homo_lumo_gap_eV": {"r²SCAN+rVV10": 7.22, "HSE06-D3(BJ)": 7.97}}, {"state": "the adsorbed complex", "is": "a minimum off the path, the lowest that was found with the gas whole, which may lie at another site", "energy_eV": -1.39, "lengths_Å": {"O134–H135": 0.97, "O134–Hf108": 2.25, "H136–O122": 1.58}, "bonded_neighbours_Å": {"Hf108": "O95 2.06, O82 2.07, O115 2.07, O87 2.19, O110 2.21, O134 2.25, O113 2.31", "O122": "H125 0.96, Hf99 2.07", "O134": "H135 0.97, H136 1.02, Hf108 2.25", "H135": "O134 0.97", "H136": "O134 1.02"}, "bader_charges_e": {"Hf108": 2.75, "O122": -1.26, "O134": -1.25, "H135": 0.61, "H136": 0.66, "sum over the atoms from the gas": 0.01}, "gap_eV": {"r²SCAN+rVV10": 4.11, "HSE06-D3(BJ)": 5.06}, "dipole_e_Å": 0.21, "other_bonds_since_the_reactants": "Hf108–O134 formed"}, {"state": "the path's start", "is": "a minimum", "energy_eV": -0.97, "lengths_Å": {"H135–C128": 2.43, "Zn126–O134": 3.0, "O134–H135": 0.97, "Zn126–C128": 1.95}, "other_bonds_since_the_reactants": "Hf108–O134 formed"}, {"state": "the saddle", "is": "a saddle", "energy_eV": -0.36, "lengths_Å": {"H135–C128": 1.4, "Zn126–O134": 2.54, "O134–H135": 1.27, "Zn126–C128": 2.08}, "angles_deg": {"O134–H135–C128": 171, "Zn126–C128–H135": 61, "H135–O134–Zn126": 44, "C128–Zn126–O134": 69}, "imaginary_wavenumber_per_cm": 1148, "bonded_neighbours_Å": {"Zn126": "H135 1.86, O115 1.87, O120 1.88, C128 2.08", "C128": "H133 1.09, H132 1.11, H135 1.40, C127 1.53, Zn126 2.08", "O134": "H136 0.97, Hf108 2.19", "H135": "C128 1.40, Zn126 1.86"}, "bader_charges_e": {"Zn126": 1.24, "C128": -0.38, "O134": -1.24, "H135": 0.43}, "gap_eV": {"r²SCAN+rVV10": 4.71, "HSE06-D3(BJ)": 5.68}, "dipole_e_Å": 0.51, "other_bonds_since_the_reactants": "Hf108–O134 formed"}, {"state": "the path's end", "is": "a minimum", "energy_eV": -1.62, "lengths_Å": {"H135–C128": 1.1, "Zn126–O134": 1.92, "O134–H135": 3.05, "Zn126–C128": 2.72}, "bonded_neighbours_Å": {"Zn126": "O120 1.88, O115 1.89, O134 1.92", "C128": "H133 1.09, H132 1.10, H135 1.10, C127 1.52", "O134": "H136 0.96, Zn126 1.92, Hf108 2.22", "H135": "C128 1.10"}, "bader_charges_e": {"Zn126": 1.32, "C128": 0.03, "O134": -1.25, "H135": -0.06}, "gap_eV": {"r²SCAN+rVV10": 4.76, "HSE06-D3(BJ)": 5.78}, "dipole_e_Å": 0.46, "other_bonds_since_the_reactants": "Hf108–O134 formed"}, {"state": "the surface after the step", "is": "a minimum", "lengths_Å": {"Zn126–O134": 1.91}, "stiff_vibrations_per_cm": [3786, 3795], "bonded_neighbours_Å": {"Zn126": "O120 1.86, O115 1.90, O134 1.91", "O134": "H136 0.96, Zn126 1.91, Hf108 2.22"}, "bader_charges_e": {"Zn126": 1.31, "O134": -1.24}, "gap_eV": {"r²SCAN+rVV10": 4.65, "HSE06-D3(BJ)": 5.66}, "band_edges_from_the_vacuum_eV": {"r²SCAN+rVV10": {"highest_filled": -6.66, "lowest_empty": -2.01}, "HSE06-D3(BJ)": {"highest_filled": -7.37, "lowest_empty": -1.71}}, "dipole_e_Å": 0.26, "other_bonds_since_the_reactants": "Hf108–O134 formed"}, {"state": "the leaving gas", "is": "a molecule of C₂H₆", "lengths_Å": {"H135–C128": 1.09}, "bonded_neighbours_Å": {"C128": "H132 1.09, H133 1.09, H135 1.09, C127 1.52", "H135": "C128 1.09"}, "bader_charges_e": {"C128": 0.06, "H135": -0.02}, "homo_lumo_gap_eV": {"r²SCAN+rVV10": 8.37, "HSE06-D3(BJ)": 8.77}}]}, "structures": {"about": "Positions in Å of the reacting groups and the atoms that hold them, with the vacuum along +z. The slab is periodic in its plane, so two bonded atoms may be printed a cell apart. The minima and saddles are r²SCAN+rVV10's.", "the path's start": "Hf108 5.03 7.11 15.14; O115 6.71 6.32 16.04; O120 8.12 8.80 16.85; Zn126 7.33 7.22 17.63; C127 6.30 5.02 19.18; C128 6.85 6.44 19.35; H129 6.03 4.56 20.14; H130 5.41 4.99 18.55; H131 7.03 4.37 18.70; H132 7.74 6.43 19.99; H133 6.14 7.08 19.90; O134 4.35 7.30 17.34; H135 4.83 7.04 18.14; H136 4.04 8.22 17.41", "the saddle": "Hf108 4.99 7.12 15.19; O115 6.74 6.28 16.05; O120 8.16 8.94 16.91; Zn126 7.15 7.44 17.44; C127 5.96 5.23 19.28; C128 6.38 6.71 19.23; H129 6.23 4.76 20.22; H130 4.89 5.14 19.14; H131 6.44 4.67 18.47; H132 7.45 6.78 19.49; H133 5.91 7.30 20.02; O134 4.61 7.31 17.34; H135 5.49 7.13 18.23; H136 4.12 8.13 17.48", "the path's end": "Hf108 4.99 7.10 15.20; O115 6.76 6.25 16.03; O120 8.14 9.05 16.93; Zn126 6.90 7.68 17.26; C127 7.97 4.48 18.61; C128 8.26 5.95 18.87; H129 8.90 3.94 18.41; H130 7.49 4.01 19.47; H131 7.31 4.36 17.75; H132 8.77 6.38 18.00; H133 8.90 6.12 19.73; O134 5.00 7.50 17.38; H135 7.32 6.49 19.08; H136 4.45 8.28 17.54"}, "notes_on_the_results": {"doubts": ["The path's start lies 0.42 eV above the adsorbed complex. No path up to it was converged, so a higher saddle may lie there. Or a much easier way may start from that complex."]}, "run_times": ["search for the lowest product with the learned potential PET-MAD and D3(BJ), 2 runs (136 to 141 atoms): 431 to 550 s each on 16 vCPUs (AMD EPYC, Intel Xeon).", "first guesses at the step's saddles with the learned potential PET-MAD and D3(BJ), 2 runs (136 to 141 atoms): 565 to 691 s each on 16 vCPUs (AMD EPYC).", "relaxations with a learned potential, and not DFT, 3 runs (128 to 136 atoms): 40 to 55 s each on one shared H100.", "checks of the proposed structures with the learned potential PET-MAD and D3(BJ), 3 runs (136 to 141 atoms): 43 to 169 s each on 8 vCPUs (Intel Xeon).", "r²SCAN+rVV10 relaxation in our DFT code, with the learned potential PET-MAD choosing the steps, 14 runs (126 to 136 atoms): 44 to 240 s each on 16 vCPUs (AMD EPYC, Intel Xeon).", "r²SCAN+rVV10 single point in our DFT code, with a search for lower electronic states, 17 runs (126 to 136 atoms): 99 to 321 s each on 16 vCPUs (AMD EPYC, AMD EPYC 9755, Intel Xeon).", "r²SCAN+rVV10 relaxation of a molecule in our DFT code, with the learned potential PET-MAD choosing the steps, 4 runs (3 to 15 atoms): 12 to 30 s each on 8 vCPUs (AMD EPYC).", "r²SCAN+rVV10 single point of a molecule in our DFT code, with a search for lower electronic states, 4 runs (3 to 15 atoms): 15 to 37 s each on 8 vCPUs (AMD EPYC, AMD EPYC 9755).", "search for the step's paths with the learned potential PET-MAD and D3(BJ) (136 atoms): 6,434 s on 16 vCPUs (AMD EPYC).", "searches for saddles and their ends with a learned potential, and not DFT, 3 runs (136 atoms): 32 to 270 s each on one shared H100.", "turning groups about their bonds, with no energies: 3 s on 4 vCPUs (AMD EPYC).", "r²SCAN+rVV10 search for saddles and their ends in our DFT code, with the learned potential PET-MAD choosing the steps (136 atoms): 1,173 s on 16 vCPUs (AMD EPYC).", "rev-vdW-DF2 single point of a molecule in our DFT code, with a search for lower electronic states, 2 runs (3 to 8 atoms): 11 to 26 s each on 8 vCPUs (AMD EPYC, Intel Xeon).", "RPBE single point of a molecule in our DFT code, with a search for lower electronic states, 2 runs (3 to 8 atoms): 6 to 10 s each on 8 vCPUs (AMD EPYC, Intel Xeon).", "HSE06-D3(BJ) single point of a molecule in our DFT code, with a search for lower electronic states, 2 runs (3 to 8 atoms): 12 to 28 s each on 8 vCPUs (AMD EPYC, Intel Xeon).", "ωB97M-V single point of a molecule in our DFT code, with a search for lower electronic states, 2 runs (3 to 8 atoms): 34 to 42 s each on 8 vCPUs (AMD EPYC).", "rev-vdW-DF2 single point in our DFT code, with a search for lower electronic states (133 atoms): 91 s on 16 vCPUs (AMD EPYC).", "RPBE single point in our DFT code, with a search for lower electronic states (133 atoms): 103 s on 16 vCPUs (Intel Xeon).", "HSE06-D3(BJ) single point in our DFT code, with a search for lower electronic states (133 atoms): 22 s on one H100.", "ωB97M-V single point in our DFT code, with a search for lower electronic states (133 atoms): 61 s on one H100.", "rev-vdW-DF2 single points on 4 structures in our DFT code, with a search for lower electronic states (136 atoms): 323 s on 16 vCPUs (AMD EPYC).", "RPBE single points on 4 structures in our DFT code, with a search for lower electronic states (136 atoms): 290 s on 16 vCPUs (AMD EPYC).", "HSE06-D3(BJ) single points on 4 structures in our DFT code, with a search for lower electronic states (136 atoms): 127 s on one H100.", "ωB97M-V single points on 4 structures in our DFT code, with a search for lower electronic states (136 atoms): 9,491 s on 16 vCPUs (AMD EPYC).", "r²SCAN+rVV10 force constants by finite differences in our DFT code, 5 runs (128 to 136 atoms): 435 to 1,689 s each on 16 vCPUs (AMD EPYC, Intel Xeon 6975P-C).", "r²SCAN+rVV10 force constants by finite differences in our DFT code, 2 runs (3 to 8 atoms): 35 to 130 s each on 8 vCPUs (AMD EPYC)."]}